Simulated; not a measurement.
{"series": "Core levels of the products of the adsorption of HCOOH on bare oxides", "what_changes": "the oxide", "about": "These values are gathered from the members' own records, and the series may have further members that aren't given here. A pair of members is compared in the methods that have both. The methods disagree on it if two put it in opposite orders, each by more than any stated margin, and it's otherwise too close to tell if one is within that margin. Signs are counted likewise. A percentage is null where the mean size is within the margin. Agreement between methods doesn't show that they're right.", "quantities": [{"quantity": "O 1s binding energy from the clean face's vacuum level, in eV", "methods_and_checks": ["Plane-wave PAW DFT in VASP 6.6.1, as the difference of total energies with and without a core hole, corrected on a surface for the hole's periodic images. Each functional takes the same structure, which r²SCAN+rVV10 in our DFT code relaxed, mostly from a learned potential's proposal. Each element's binding energies are tied to one measured line, so the functionals' agreement on their size shows little, and it's their changes between members that test them. The runs have a frozen core, and on our test molecules r²SCAN's 2p shifts of Al, Si, P and S were on average 6 to 7% larger than all-electron PySCF's, by up to 0.6 eV, and some metals' were off by as large a share or more. A small shift whose initial- and final-state parts nearly cancel can be off by a larger one. A member with unlike atoms of an element gives the sort that its note names. Unless the quantity names an element, that atom can be of another element from one member to the next, as the one that binds comes first. Outside metals each face has its own zero, its vacuum level, so a change of binding energy between faces includes that of their potentials, and spectra wouldn't show it as it stands. Members can differ in their site and coverage, and their own records have the known errors."], "members": [{"member": "bare MgO(100)", "note": "1s of O in CHO2, bonded to C, and to Mg of the surface", "r²SCAN": 536.34, "HSE06": 536.24, "PBEsol": 536.43}, {"member": "bare α-Al₂O₃(0001)", "note": "1s of O in CHO2, bonded to C, and to Al of the surface", "r²SCAN": 537.29, "HSE06": 537.22, "PBEsol": 537.37}, {"member": "bare wurtzite ZnO(10-10)", "note": "1s of O in CHO2, bonded to C, and to Zn of the surface", "r²SCAN": 537.33, "HSE06": 537.27, "PBEsol": 537.37}, {"member": "bare β-Ga₂O₃(010)", "note": "1s of O in CHO2, bonded to C, and to Ga of the surface; its sort is unchecked against measurements", "r²SCAN": 538.9, "HSE06": 538.88, "PBEsol": 538.91}, {"member": "bare bixbyite Y₂O₃(111)", "note": "1s of O in CHO2, bonded to C, and to 2 Y of the surface; its sort is unchecked against measurements", "r²SCAN": 537.06, "HSE06": 537.04, "PBEsol": 537.08}, {"member": "bare monoclinic ZrO₂(-111)", "note": "1s of O in CHO2, bonded to C, and to Zr of the surface; its sort is unchecked against measurements", "r²SCAN": 537.44, "HSE06": 537.43, "PBEsol": 537.48}, {"member": "bare bixbyite In₂O₃(111)", "note": "1s of O in CHO2, bonded to C, and to In of the surface", "r²SCAN": 537.31, "HSE06": 537.24, "PBEsol": 537.31}, {"member": "bare rutile SnO₂(110)", "note": "1s of O in CHO2, bonded to C, and to Sn of the surface; its sort is unchecked against measurements", "r²SCAN": 538.9, "HSE06": 538.93, "PBEsol": 538.77}, {"member": "bare hexagonal La₂O₃(0001)", "note": "1s of O in CHO2, bonded to C, and to 2 La of the surface; its own record has a doubt; its sort is unchecked against measurements. Its energy was slow to settle, as La₂O₃'s is without a hole too.", "r²SCAN": 536.33, "HSE06": 536.29, "PBEsol": 536.37}, {"member": "bare monoclinic HfO₂(-111)", "note": "1s of O in CHO2, bonded to C, and to Hf of the surface; its sort is unchecked against measurements", "r²SCAN": 537.72, "HSE06": 537.7, "PBEsol": 537.76}], "agreement": {"margin": 0.1, "all methods": {"on_each_member's_sign": {"agree": 10, "disagree": 0}, "on_each_pair's_order": {"agree": 40, "disagree": 0, "too_close_to_tell": 5}}, "HSE06 against r²SCAN": {"on_each_member's_sign": {"agree": 10, "disagree": 0}, "on_each_pair's_order": {"agree": 40, "disagree": 0, "too_close_to_tell": 5}, "mean_difference": -0.038, "mean_absolute_difference_as_percent_of_the_mean_size": 0.0, "mean_absolute_difference_in_changes_between_members_as_percent_of_their_mean_size": 4.4}, "PBEsol against r²SCAN": {"on_each_member's_sign": {"agree": 10, "disagree": 0}, "on_each_pair's_order": {"agree": 40, "disagree": 0, "too_close_to_tell": 5}, "mean_difference": 0.023, "mean_absolute_difference_as_percent_of_the_mean_size": 0.0, "mean_absolute_difference_in_changes_between_members_as_percent_of_their_mean_size": 6.1}}}, {"quantity": "shift from free HCOOH's O bonded to C, in eV", "methods_and_checks": ["Plane-wave PAW DFT in VASP 6.6.1, as the difference of total energies with and without a core hole, corrected on a surface for the hole's periodic images. Each functional takes the same structure, which r²SCAN+rVV10 in our DFT code relaxed, mostly from a learned potential's proposal. Each element's binding energies are tied to one measured line, so the functionals' agreement on their size shows little, and it's their changes between members that test them. The runs have a frozen core, and on our test molecules r²SCAN's 2p shifts of Al, Si, P and S were on average 6 to 7% larger than all-electron PySCF's, by up to 0.6 eV, and some metals' were off by as large a share or more. A small shift whose initial- and final-state parts nearly cancel can be off by a larger one. A member with unlike atoms of an element gives the sort that its note names. Unless the quantity names an element, that atom can be of another element from one member to the next, as the one that binds comes first. Outside metals each face has its own zero, its vacuum level, so a change of binding energy between faces includes that of their potentials, and spectra wouldn't show it as it stands. Members can differ in their site and coverage, and their own records have the known errors."], "members": [{"member": "bare MgO(100)", "note": "1s of O in CHO2, bonded to C, and to Mg of the surface; counted from free HCOOH's O bonded to C", "r²SCAN": -2.54, "HSE06": -2.63, "PBEsol": -2.53}, {"member": "bare α-Al₂O₃(0001)", "note": "1s of O in CHO2, bonded to C, and to Al of the surface; counted from free HCOOH's O bonded to C", "r²SCAN": -1.59, "HSE06": -1.65, "PBEsol": -1.6}, {"member": "bare wurtzite ZnO(10-10)", "note": "1s of O in CHO2, bonded to C, and to Zn of the surface; counted from free HCOOH's O bonded to C", "r²SCAN": -1.55, "HSE06": -1.6, "PBEsol": -1.59}, {"member": "bare β-Ga₂O₃(010)", "note": "1s of O in CHO2, bonded to C, and to Ga of the surface; counted from free HCOOH's O bonded to C; its sort is unchecked against measurements", "r²SCAN": 0.02, "HSE06": 0.01, "PBEsol": -0.05}, {"member": "bare bixbyite Y₂O₃(111)", "note": "1s of O in CHO2, bonded to C, and to 2 Y of the surface; counted from free HCOOH's O bonded to C; its sort is unchecked against measurements", "r²SCAN": -1.82, "HSE06": -1.84, "PBEsol": -1.88}, {"member": "bare monoclinic ZrO₂(-111)", "note": "1s of O in CHO2, bonded to C, and to Zr of the surface; counted from free HCOOH's O bonded to C; its sort is unchecked against measurements", "r²SCAN": -1.44, "HSE06": -1.44, "PBEsol": -1.48}, {"member": "bare bixbyite In₂O₃(111)", "note": "1s of O in CHO2, bonded to C, and to In of the surface; counted from free HCOOH's O bonded to C", "r²SCAN": -1.57, "HSE06": -1.63, "PBEsol": -1.65}, {"member": "bare rutile SnO₂(110)", "note": "1s of O in CHO2, bonded to C, and to Sn of the surface; counted from free HCOOH's O bonded to C; its sort is unchecked against measurements", "r²SCAN": 0.02, "HSE06": 0.05, "PBEsol": -0.2}, {"member": "bare hexagonal La₂O₃(0001)", "note": "1s of O in CHO2, bonded to C, and to 2 La of the surface; counted from free HCOOH's O bonded to C; its own record has a doubt; its sort is unchecked against measurements. Its energy was slow to settle, as La₂O₃'s is without a hole too.", "r²SCAN": -2.55, "HSE06": -2.58, "PBEsol": -2.59}, {"member": "bare monoclinic HfO₂(-111)", "note": "1s of O in CHO2, bonded to C, and to Hf of the surface; counted from free HCOOH's O bonded to C; its sort is unchecked against measurements", "r²SCAN": -1.16, "HSE06": -1.18, "PBEsol": -1.21}], "agreement": {"margin": 0.1, "all methods": {"on_each_member's_sign": {"agree": 8, "disagree": 0, "too_close_to_tell": 2}, "on_each_pair's_order": {"agree": 40, "disagree": 0, "too_close_to_tell": 5}}, "HSE06 against r²SCAN": {"on_each_member's_sign": {"agree": 8, "disagree": 0, "too_close_to_tell": 2}, "on_each_pair's_order": {"agree": 40, "disagree": 0, "too_close_to_tell": 5}, "mean_difference": -0.031, "mean_absolute_difference_as_percent_of_the_mean_size": 2.6, "mean_absolute_difference_in_changes_between_members_as_percent_of_their_mean_size": 4.1}, "PBEsol against r²SCAN": {"on_each_member's_sign": {"agree": 8, "disagree": 0, "too_close_to_tell": 2}, "on_each_pair's_order": {"agree": 40, "disagree": 0, "too_close_to_tell": 5}, "mean_difference": -0.06, "mean_absolute_difference_as_percent_of_the_mean_size": 4.3, "mean_absolute_difference_in_changes_between_members_as_percent_of_their_mean_size": 6.2}}}, {"quantity": "C 1s binding energy from the clean face's vacuum level, in eV", "methods_and_checks": ["Plane-wave PAW DFT in VASP 6.6.1, as the difference of total energies with and without a core hole, corrected on a surface for the hole's periodic images. Each functional takes the same structure, which r²SCAN+rVV10 in our DFT code relaxed, mostly from a learned potential's proposal. Each element's binding energies are tied to one measured line, so the functionals' agreement on their size shows little, and it's their changes between members that test them. The runs have a frozen core, and on our test molecules r²SCAN's 2p shifts of Al, Si, P and S were on average 6 to 7% larger than all-electron PySCF's, by up to 0.6 eV, and some metals' were off by as large a share or more. A small shift whose initial- and final-state parts nearly cancel can be off by a larger one. A member with unlike atoms of an element gives the sort that its note names. Unless the quantity names an element, that atom can be of another element from one member to the next, as the one that binds comes first. Outside metals each face has its own zero, its vacuum level, so a change of binding energy between faces includes that of their potentials, and spectra wouldn't show it as it stands. Members can differ in their site and coverage, and their own records have the known errors."], "members": [{"member": "bare MgO(100)", "note": "1s of C in CHO2, bonded to H and 2 O; its own record has a doubt. Its energy was slow to settle, probably as electrons drifted into a level that the hole pulls down, so every functional's value may include some or all of that transfer.", "r²SCAN": 292.79, "HSE06": 293.1, "PBEsol": 292.7}, {"member": "bare α-Al₂O₃(0001)", "note": "1s of C in CHO2, bonded to H and 2 O; its own record has a doubt. Its energy was slow to settle, probably as electrons drifted into a level that the hole pulls down, so every functional's value may include some or all of that transfer.", "r²SCAN": 293.47, "HSE06": 293.76, "PBEsol": 293.35}, {"member": "bare wurtzite ZnO(10-10)", "note": "1s of C in CHO2, bonded to H and 2 O; its own record has a doubt. Its energy was slow to settle, probably as electrons drifted into a level that the hole pulls down, so every functional's value may include some or all of that transfer.", "r²SCAN": 293.54, "HSE06": 293.95, "PBEsol": 293.39}, {"member": "bare β-Ga₂O₃(010)", "note": "1s of C in CHO2, bonded to H and 2 O; its own record has a doubt; its sort is unchecked against measurements. Its energy was slow to settle, probably as electrons drifted into a level that the hole pulls down, so every functional's value may include some or all of that transfer.", "HSE06": 295.49, "PBEsol": 294.84}, {"member": "bare bixbyite Y₂O₃(111)", "note": "1s of C in CHO2, bonded to H and 2 O; its own record has a doubt; its sort is unchecked against measurements. Its energy was slow to settle, probably as electrons drifted into a level that the hole pulls down, so every functional's value may include some or all of that transfer. Its values, but for PBEsol's, are from a second start, which stops sooner, with less transfer of electrons, and where a transfer is real the first may be the better.", "HSE06": 293.9, "PBEsol": 293.3}, {"member": "bare monoclinic ZrO₂(-111)", "note": "1s of C in CHO2, bonded to H and 2 O; its own record has a doubt; its sort is unchecked against measurements. Its energy was slow to settle, probably as electrons drifted into a level that the hole pulls down, so every functional's value may include some or all of that transfer.", "r²SCAN": 293.95, "HSE06": 294.27, "PBEsol": 293.73}, {"member": "bare bixbyite In₂O₃(111)", "note": "1s of C in CHO2, bonded to H and 2 O; its own record has a doubt. Its energy was slow to settle, probably as electrons drifted into a level that the hole pulls down, so every functional's value may include some or all of that transfer.", "r²SCAN": 293.91, "HSE06": 294.19, "PBEsol": 293.69}, {"member": "bare rutile SnO₂(110)", "note": "1s of C in CHO2, bonded to H and 2 O; its own record has a doubt; its sort is unchecked against measurements. Its energy was slow to settle, probably as electrons drifted into a level that the hole pulls down, so every functional's value may include some or all of that transfer.", "HSE06": 295.69, "PBEsol": 294.92}, {"member": "bare hexagonal La₂O₃(0001)", "note": "1s of C in CHO2, bonded to H and 2 O; its own record has a doubt; its sort is unchecked against measurements. Its energy was slow to settle, as La₂O₃'s is without a hole too.", "r²SCAN": 293.03, "HSE06": 293.31, "PBEsol": 292.93}, {"member": "bare monoclinic HfO₂(-111)", "note": "1s of C in CHO2, bonded to H and 2 O; its own record has a doubt; its sort is unchecked against measurements. Its energy was slow to settle, probably as electrons drifted into a level that the hole pulls down, so every functional's value may include some or all of that transfer.", "r²SCAN": 294.15, "HSE06": 294.48, "PBEsol": 293.93}]}, {"quantity": "shift from free HCOOH's C bonded to H and 2 O, in eV", "methods_and_checks": ["Plane-wave PAW DFT in VASP 6.6.1, as the difference of total energies with and without a core hole, corrected on a surface for the hole's periodic images. Each functional takes the same structure, which r²SCAN+rVV10 in our DFT code relaxed, mostly from a learned potential's proposal. Each element's binding energies are tied to one measured line, so the functionals' agreement on their size shows little, and it's their changes between members that test them. The runs have a frozen core, and on our test molecules r²SCAN's 2p shifts of Al, Si, P and S were on average 6 to 7% larger than all-electron PySCF's, by up to 0.6 eV, and some metals' were off by as large a share or more. A small shift whose initial- and final-state parts nearly cancel can be off by a larger one. A member with unlike atoms of an element gives the sort that its note names. Unless the quantity names an element, that atom can be of another element from one member to the next, as the one that binds comes first. Outside metals each face has its own zero, its vacuum level, so a change of binding energy between faces includes that of their potentials, and spectra wouldn't show it as it stands. Members can differ in their site and coverage, and their own records have the known errors."], "members": [{"member": "bare MgO(100)", "note": "1s of C in CHO2, bonded to H and 2 O; counted from free HCOOH's C bonded to H and 2 O; its own record has a doubt. Its energy was slow to settle, probably as electrons drifted into a level that the hole pulls down, so every functional's value may include some or all of that transfer.", "r²SCAN": -2.93, "HSE06": -2.81, "PBEsol": -2.89}, {"member": "bare α-Al₂O₃(0001)", "note": "1s of C in CHO2, bonded to H and 2 O; counted from free HCOOH's C bonded to H and 2 O; its own record has a doubt. Its energy was slow to settle, probably as electrons drifted into a level that the hole pulls down, so every functional's value may include some or all of that transfer.", "r²SCAN": -2.25, "HSE06": -2.15, "PBEsol": -2.24}, {"member": "bare wurtzite ZnO(10-10)", "note": "1s of C in CHO2, bonded to H and 2 O; counted from free HCOOH's C bonded to H and 2 O; its own record has a doubt. Its energy was slow to settle, probably as electrons drifted into a level that the hole pulls down, so every functional's value may include some or all of that transfer.", "r²SCAN": -2.18, "HSE06": -1.97, "PBEsol": -2.19}, {"member": "bare β-Ga₂O₃(010)", "note": "1s of C in CHO2, bonded to H and 2 O; counted from free HCOOH's C bonded to H and 2 O; its own record has a doubt; its sort is unchecked against measurements. Its energy was slow to settle, probably as electrons drifted into a level that the hole pulls down, so every functional's value may include some or all of that transfer.", "HSE06": -0.42, "PBEsol": -0.75}, {"member": "bare bixbyite Y₂O₃(111)", "note": "1s of C in CHO2, bonded to H and 2 O; counted from free HCOOH's C bonded to H and 2 O; its own record has a doubt; its sort is unchecked against measurements. Its energy was slow to settle, probably as electrons drifted into a level that the hole pulls down, so every functional's value may include some or all of that transfer. Its values, but for PBEsol's, are from a second start, which stops sooner, with less transfer of electrons, and where a transfer is real the first may be the better.", "HSE06": -2.02, "PBEsol": -2.29}, {"member": "bare monoclinic ZrO₂(-111)", "note": "1s of C in CHO2, bonded to H and 2 O; counted from free HCOOH's C bonded to H and 2 O; its own record has a doubt; its sort is unchecked against measurements. Its energy was slow to settle, probably as electrons drifted into a level that the hole pulls down, so every functional's value may include some or all of that transfer.", "r²SCAN": -1.78, "HSE06": -1.64, "PBEsol": -1.86}, {"member": "bare bixbyite In₂O₃(111)", "note": "1s of C in CHO2, bonded to H and 2 O; counted from free HCOOH's C bonded to H and 2 O; its own record has a doubt. Its energy was slow to settle, probably as electrons drifted into a level that the hole pulls down, so every functional's value may include some or all of that transfer.", "r²SCAN": -1.82, "HSE06": -1.73, "PBEsol": -1.9}, {"member": "bare rutile SnO₂(110)", "note": "1s of C in CHO2, bonded to H and 2 O; counted from free HCOOH's C bonded to H and 2 O; its own record has a doubt; its sort is unchecked against measurements. Its energy was slow to settle, probably as electrons drifted into a level that the hole pulls down, so every functional's value may include some or all of that transfer.", "HSE06": -0.23}, {"member": "bare hexagonal La₂O₃(0001)", "note": "1s of C in CHO2, bonded to H and 2 O; counted from free HCOOH's C bonded to H and 2 O; its own record has a doubt; its sort is unchecked against measurements. Its energy was slow to settle, as La₂O₃'s is without a hole too.", "r²SCAN": -2.69, "HSE06": -2.6, "PBEsol": -2.66}, {"member": "bare monoclinic HfO₂(-111)", "note": "1s of C in CHO2, bonded to H and 2 O; counted from free HCOOH's C bonded to H and 2 O; its own record has a doubt; its sort is unchecked against measurements. Its energy was slow to settle, probably as electrons drifted into a level that the hole pulls down, so every functional's value may include some or all of that transfer.", "r²SCAN": -1.58, "HSE06": -1.43, "PBEsol": -1.66}]}, {"quantity": "shift from the substrate's own line, of a surface atom that the species has changed, in eV", "methods_and_checks": ["Plane-wave PAW DFT in VASP 6.6.1, as the difference of total energies with and without a core hole, corrected on a surface for the hole's periodic images. Each functional takes the same structure, which r²SCAN+rVV10 in our DFT code relaxed, mostly from a learned potential's proposal. Each element's binding energies are tied to one measured line, so the functionals' agreement on their size shows little, and it's their changes between members that test them. The runs have a frozen core, and on our test molecules r²SCAN's 2p shifts of Al, Si, P and S were on average 6 to 7% larger than all-electron PySCF's, by up to 0.6 eV, and some metals' were off by as large a share or more. A small shift whose initial- and final-state parts nearly cancel can be off by a larger one. A member with unlike atoms of an element gives the sort that its note names. Unless the quantity names an element, that atom can be of another element from one member to the next, as the one that binds comes first. Outside metals each face has its own zero, its vacuum level, so a change of binding energy between faces includes that of their potentials, and spectra wouldn't show it as it stands. Members can differ in their site and coverage, and their own records have the known errors."], "members": [{"member": "bare MgO(100)", "note": "2p3/2 of surface Mg bonded to 5 O, and to O of the species", "r²SCAN": 0.7, "HSE06": 0.75, "PBEsol": 0.7}, {"member": "bare α-Al₂O₃(0001)", "note": "2p3/2 of surface Al bonded to 3 O, and to O of the species", "r²SCAN": -0.6, "HSE06": -0.55, "PBEsol": -0.46}, {"member": "bare wurtzite ZnO(10-10)", "note": "2p3/2 of surface Zn bonded to 3 O, and to O of the species; the mean of 1 at 0.02 and 1 at 0.65 in r²SCAN", "r²SCAN": 0.33, "HSE06": 0.34, "PBEsol": 0.35}, {"member": "bare β-Ga₂O₃(010)", "note": "2p3/2 of surface Ga bonded to 3 O, and to O of the species; the mean of 1 at -0.07 and 1 at 0.83 in r²SCAN; its sort is unchecked against measurements", "r²SCAN": 0.38, "HSE06": 0.37, "PBEsol": 0.41}, {"member": "bare bixbyite Y₂O₃(111)", "note": "3d5/2 of surface Y bonded to 5 O, and to O of the species; its sort is unchecked against measurements", "r²SCAN": 0.31, "HSE06": 0.32, "PBEsol": 0.3}, {"member": "bare monoclinic ZrO₂(-111)", "note": "3d5/2 of surface Zr bonded to 6 O, and to O of the species; its sort is unchecked against measurements", "r²SCAN": 0.08, "HSE06": 0.09, "PBEsol": 0.07}, {"member": "bare bixbyite In₂O₃(111)", "note": "3d5/2 of surface In bonded to 5 O, and to O of the species", "r²SCAN": 0.2, "HSE06": 0.2, "PBEsol": 0.21}, {"member": "bare rutile SnO₂(110)", "note": "3d5/2 of surface Sn bonded to 5 O, and to O of the species; its sort is unchecked against measurements", "r²SCAN": 0.37, "HSE06": 0.38, "PBEsol": 0.37}, {"member": "bare hexagonal La₂O₃(0001)", "note": "1s of surface O bonded to H and 3 La; its own record has a doubt; its sort is unchecked against measurements. Its energy was slow to settle, as La₂O₃'s is without a hole too.", "r²SCAN": 2.65, "HSE06": 2.71, "PBEsol": 2.4}, {"member": "bare monoclinic HfO₂(-111)", "note": "4f7/2 of surface Hf bonded to 6 O, and to O of the species; its sort is unchecked against measurements", "r²SCAN": 0.1, "HSE06": 0.12, "PBEsol": 0.1}], "agreement": {"margin": 0.1, "all methods": {"on_each_member's_sign": {"agree": 8, "disagree": 0, "too_close_to_tell": 2}, "on_each_pair's_order": {"agree": 36, "disagree": 0, "too_close_to_tell": 9}}, "HSE06 against r²SCAN": {"on_each_member's_sign": {"agree": 8, "disagree": 0, "too_close_to_tell": 2}, "on_each_pair's_order": {"agree": 37, "disagree": 0, "too_close_to_tell": 8}, "mean_difference": 0.021, "mean_absolute_difference_as_percent_of_the_mean_size": 4.0, "mean_absolute_difference_in_changes_between_members_as_percent_of_their_mean_size": 3.4}, "PBEsol against r²SCAN": {"on_each_member's_sign": {"agree": 8, "disagree": 0, "too_close_to_tell": 2}, "on_each_pair's_order": {"agree": 36, "disagree": 0, "too_close_to_tell": 9}, "mean_difference": -0.007, "mean_absolute_difference_as_percent_of_the_mean_size": 8.2, "mean_absolute_difference_in_changes_between_members_as_percent_of_their_mean_size": 11.2}}}]}